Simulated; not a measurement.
{"formula": "Ba2Sr3Ge4", "space_group": "P2_1/c", "property": "orbital make-up of the electronic states", "method": {"name": "r²SCAN, with Löwdin's projections of the states", "program": "our DFT code", "known_error": "In our tests on 61 crystals, our DFT code and VASP agreed within 0.05 eV on a centre and 1 point on a share nine times in ten, but another choice of orbitals often changes a share by 10 to 60% of itself, and typically moves a centre by 0.1 eV, or by 0.3 for an early metal's d and 0.7 for a metal's p."}, "notes": ["Our DFT code projects the states on free atoms' orbitals, made orthogonal by Löwdin's method, and our own script averages over energy, so counts and shares are approximate.", "A shell's centre is the mean energy of the middle 80% of its filled states, over all its element's atoms, and its marks are the means around their 10% and 90% points. Its count includes its share of the bonds, so a formally empty shell has one too.", "Energies are from the Fermi level, and states are counted down to −17 eV. A shell may have gaps between its marks, so its centre is a mean and needn't be a level. Weight in a distant band can pull a mark far out, and the centre too.", "Densities of states are of both spins, and are converged to about 5%, except beside narrow peaks and in dips. Those at the Fermi level are averaged over about 0.1 eV, so beside a steep edge they take in its tail.", "The rest of the states lies in shells that aren't named, such as most elements' outer s, or in no orbital, as between the atoms. Most metals' empty p shells aren't projected on, so their neighbours' counts and shares take in part of that weight.", "The empty d shells of Ba and Sr are projected on for the shares, and not for the counts.", "The d shells of Ba and Sr are wide enough to take in part of the neighbours' states, so their weight at the Fermi level can be too high.", "These states are calculated without spin–orbit coupling, which would split Ba 5p."], "caution": "The crystal's structure or ground state is in some doubt; see the notes after the results.", "structure": {"cell": {"a": 8.755, "b": 8.502, "c": 8.243, "beta": 103.89}, "sites": [["Ba", "4e", 0.2984, 0.1778, 0.4041], ["Sr", "2a", 0, 0, 0], ["Sr", "4e", 0.2591, 0.6781, 0.244], ["Ge", "4e", 0.0021, 0.6072, 0.8926], ["Ge", "4e", 0.4241, 0.5272, 0.6066]], "relaxed_in": "r²SCAN", "starting_structure": "a calculated one from the Alexandria database"}, "values": {"filled_shells": {"Ba 5p": {"electrons_per_atom": 6.0, "centre_eV": -13.73, "lower_mark_eV": -13.9, "upper_mark_eV": -13.6}, "Ge 4s": {"electrons_per_atom": 1.6, "centre_eV": -7.6, "lower_mark_eV": -9.1, "upper_mark_eV": -5.6}, "Ge 4p": {"electrons_per_atom": 3.8, "centre_eV": -1.36, "lower_mark_eV": -3.7, "upper_mark_eV": -0.2}}, "states_at_the_fermi_level_per_eV_per_atom": 0.59, "mean_states_per_eV_per_atom_in_ranges_from_the_fermi_level": {"−1.5 to 0 eV": 0.8, "−0.3 to 0 eV": 0.95, "0 to 0.3 eV": 0.52, "0 to 1.5 eV": 0.37}, "shares_at_the_fermi_level_percent": {"Ge 4p": 55, "Sr 4d": 24, "Ba 5d": 15, "the rest": 5}, "states_at_the_fermi_level_per_eV_per_atom_of_its_element": {"Ba 5d": 0.4, "Sr 4d": 0.42, "Ge 4s": 0.004, "Ge 4p": 0.73}}, "ground_state": {"method": "r²SCAN", "program": "our DFT code", "energy_above_hull_meV_per_atom": 17, "magnetic_order": "ferromagnetic", "kind_of_order_is_decided_in_this_method": false}, "notes_on_the_results": {"notes": ["Within 1.5 eV of the Fermi level the density of states, per eV and atom and averaged over about 0.1 eV, is highest (1.14) at −0.25 eV. It stays above half of that from −0.62 to +0.03 eV. Unaveraged, it is under 0.002, as in a gap or a very light band, from about +0.57 to +0.97 eV.", "The remaining notes are on the crystal's structure and ground state.", "The magnetic order is undecided, since a rougher run with opposed spins, which are slight within the atomic spheres, ended near or below parallel spins and wasn't followed up. DFT often gives a metal weak moments that the real one lacks, so this one's may not be real."]}, "run_times": {"this_property": ["Our DFT code, r²SCAN single point with density of states, 2 runs (18 atoms, 100 k-points, 8×8×8 k-mesh for the density of states, spin-polarised): 4.0 to 5.2 min each on 16 vCPUs (AMD EPYC).", "Of these, the runs added for the analysis of the shells (methods run: r²SCAN) used 83 vCPU-minutes.", "Of these, the runs added for the analysis of the Fermi level (methods run: r²SCAN) used 64 vCPU-minutes.", "A calculation may also rest on runs that weren't added for it."]}}